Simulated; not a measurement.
{"formula": "Ag2Ti2P2S11", "space_group": "Pnma", "property": "surface energy and band edges", "of": {"face": "(1 0 2)", "termination": "S, with 5 S at 0.12 Å, P2S2 (out of Ag2P2S2) at 0.94 Å, 2 S at 1.30 Å, Ti4S2 (out of Ti4S6) at 1.74 Å, 4 S (out of Ti4S6) at 2.82 Å, 2 Ag (out of Ag2P2S2) at 3.90 Å, 4 S at 4.17 Å, 2 P at 4.51 Å and 2 S at 5.43 Å beneath it as cut"}, "method": {"name": "r²SCAN+rVV10 on a slab", "program": "dft"}, "notes": ["The cut isn't flat, but goes round some atoms.", "The cut breaks 6.0 Ag–S (2.56 to 2.77 Å) bonds per nm², besides 2.0 Ag–S (3.19 to 3.22 Å) contacts, for the two new faces together.", "The slab is bare and stoichiometric. A learned potential (PET-OMat) chose its cut and starting positions, from which r²SCAN+rVV10 relaxed it, with its middle held.", "The remaining notes are on the crystal's structure and ground state.", "r²SCAN+rVV10 puts Cu's and Ag's filled d levels too high, so such a compound's gap is typically 0.6 to 1.1 eV too narrow, and can close."], "caution": "Some of these results are doubtful; see the notes after them.", "structure": {"cell": {"a": 8.496, "b": 6.83, "c": 24.084}, "sites": [["Ag", "4c", 0.0997, 0.25, 0.1942], ["Ag", "4c", 0.1082, 0.25, 0.6928], ["Ti", "8d", 0.2446, 0.5044, 0.9218], ["P", "4c", 0.0012, 0.25, 0.847], ["P", "4c", 0.4954, 0.25, 0.1509], ["S", "4c", 0.1404, 0.25, 0.4842], ["S", "4c", 0.2394, 0.25, 0.343], ["S", "4c", 0.2448, 0.25, 0.8453], ["S", "4c", 0.259, 0.25, 0.9848], ["S", "4c", 0.3799, 0.25, 0.4824], ["S", "4c", 0.3872, 0.25, 0.2254], ["S", "4c", 0.3945, 0.25, 0.7272], ["S", "8d", 0.0399, 0.5035, 0.1068], ["S", "8d", 0.043, 0.0037, 0.6075]], "relaxed_in": "r²SCAN+rVV10", "starting_structure": "a calculated one from the Materials Project", "slab": {"atoms": 136, "thickness_A": 13.9, "surface_cell": {"a": 6.83, "b": 29.47, "gamma": 90.0}}}, "values": {"surface_energy_J_per_m2": null, "ionisation_energy_eV": null, "electron_affinity_eV": null}, "ground_state": {"method": "r²SCAN+rVV10", "program": "dft", "energy_above_hull_meV_per_atom": 0, "magnetic_order": "none"}, "notes_on_the_results": {"notes": ["More than 3.5 Å below the face, neighbouring atoms move 0.9 Å against each other as the slab relaxes, so it may no longer be a piece of this crystal. So its figures are unreliable, and none is given as a value."], "on_the_method": {"known_error": "None applies, since it gives no value."}}, "run_times": {"this_property": ["The learned potential PET-OMat, first guess at the structure, which DFT may not use (68 atoms): 19 s on 4 vCPUs (AMD EPYC).", "The learned potential PET-OMat, screening and relaxations of candidate slabs, 6 runs: from 11 s (at most 128 atoms) to 15 min (at most 200 atoms, 7 faces) on 16 vCPUs, summing to 30 min.", "r²SCAN+rVV10 relaxation in a fixed cell, 10 runs (cell with vacuum): from 46 s (68 atoms, 12 k-points, 6 steps) to 5.3 min (204 atoms, 4 k-points, 7 steps) on 16 vCPUs, summing to 26 min.", "r²SCAN+rVV10 single point, 16 runs: from 10 s (68 atoms, 6 k-points, cell with vacuum) to 4.0 min (204 atoms, 10 k-points, cell with vacuum) on 16 vCPUs, summing to 26 min.", "r²SCAN+rVV10 single point with band energies, 6 runs: from 20 s (68 atoms, 12 k-points, bands at 1 k-point) to 7.3 min (204 atoms, 10 k-points, bands at 10 k-points, cell with vacuum) on 16 vCPUs (AMD EPYC), summing to 20 min.", "HSE06 single point with band energies (68 atoms, 4 k-points, bands at 3 k-points): 68 s on 32 vCPUs (AMD EPYC).", "HSE06 single point, 4 runs (cell with vacuum): from 2.9 min (68 atoms, 6 k-points) to 8.0 min (136 atoms, 3 k-points) on 16 vCPUs (AMD EPYC), summing to 22 min.", "Together these used 33 vCPU-hours.", "These runs were for 5 cuts of its faces together."]}}